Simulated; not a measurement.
{"formula": "LiTl2MoCl6", "space_group": "R-3m", "property": "refractive index and optical absorption", "method": {"name": "r²SCAN+U+rVV10 by independent particles, moved to HSE06's gap, without excitons, local fields, phonons or spin–orbit coupling", "program": "dft", "known_error": "We have no test on magnets, and in our tests on 54 other crystals with direct gaps over 1.2 eV, it missed the refractive index measured below the gap by 3% on average."}, "notes": ["In a magnet one shift for all transitions is crude, and those within an ion's own shell, which colour many such crystals, are missing. With Tl, spin–orbit coupling could lower the edge by anything from almost nothing to about 1.2 eV, and no value from this spectrum is corrected for that. If p, d or f levels of Tl form a band edge, spin–orbit coupling mixes them, which can brighten a weak or forbidden transition, though not one that parity forbids, and can shrink the spread between polarisations.", "Spin–orbit coupling, which is left out, may change the gap and this spectrum.", "The onsets share the error of HSE06's gap. In our one test on a magnet of a 4d or 5d metal HSE06's gap was about 2 eV wider than the measured one, and in 44 magnetic insulators of 3d metals it missed by 0.7 eV on average.", "The remaining notes are on the crystal's structure and ground state.", "r²SCAN+U+rVV10 can choose the wrong magnetic order, or give one to a crystal that really has none."], "caution": "Some of these results are doubtful; see the notes after them.", "structure": {"cell": {"a": 6.956, "c": 35.1}, "sites": [["Li", "6c", 0, 0, 0.0862], ["Tl", "6c", 0, 0, 0.2055], ["Tl", "6c", 0, 0, 0.3726], ["Mo", "3a", 0, 0, 0], ["Mo", "3b", 0, 0, 0.5], ["Cl", "18h", 0.165, 0.835, 0.9587], ["Cl", "18h", 0.1656, 0.8344, 0.5404]], "relaxed_in": "r²SCAN+U+rVV10 (U = 2.7 eV on Mo)", "starting_structure": "a calculated one from the Alexandria database"}, "values": {"refractive_index_at_long_wavelengths": 2.06, "electronic_permittivity": 4.25, "refractive_index_at_589_nm": 2.13, "refractive_index_at_589_nm_by_polarisation": {"across c": 2.14, "along c": 2.12}, "birefringence_at_long_wavelengths": 0.013, "birefringence_at_589_nm": 0.016, "abbe_number": 20, "onset_of_direct_absorption_at_1_per_μm_eV": 3.77, "onset_above_band_gap_eV": 0.36, "onset_of_direct_absorption_at_10_per_μm_eV": 4.72, "direct_absorption_at_589_nm_per_μm": 0, "efficiency_of_an_ideal_solar_cell_0.5_μm_thick_by_direct_absorption_percent": 0.3}, "ground_state": {"method": "r²SCAN+U+rVV10", "program": "dft", "energy_above_hull_meV_per_atom": 0, "magnetic_order": "antiferromagnetic"}, "notes_on_the_results": {"notes": ["Every transition is moved down by 0.06 eV, which makes the least direct gap 3.48 eV, as in HSE06. The band gap in HSE06 is 3.40 eV, and without phonons nothing is absorbed between the two.", "The transition across r²SCAN+U+rVV10's least direct gap is forbidden or nearly so: its Kane energy 2|p|²/m is under 0.01 eV. The first transition at that point whose mean Kane energy is 1 eV or more lies 1.13 eV higher.", "Some polarisation reaches 1 per μm at 3.74 eV, and at 3.94 eV all of them do, a spread of 0.20 eV. By axis, it is first reached at 3.79 eV across c and 3.75 eV along c. In between, the strongest absorption falls back to 1.8 per μm, at 3.88 eV.", "Up to 10 eV, the mean ε₂, smoothed by 0.1 eV, has a peak of 7.0 at 6.7 eV.", "The order of its spins splits polarisations that the given structure makes alike, so the spread of the onsets is unsure, and the birefringence may owe something to that order.", "The remaining notes are on the crystal's structure and ground state.", "The ground state's band edges weren't searched for again with spin–orbit coupling, so its gap with that may be too wide.", "The gap in r²SCAN+U+rVV10 may be too narrow, but a U on Mo or W can also open a gap in a crystal that is really a metal."]}, "run_times": {"this_property": ["HSE06 single point with band energies (40 atoms, 9 k-points, bands at 7 k-points, spin-polarised): 1.7 min on 32 vCPUs (Intel Xeon).", "PBEsol+U single point (40 atoms, 4 k-points, spin-polarised): 23 s on 4 vCPUs (Intel Xeon).", "HSE06 single point (40 atoms, 9 k-points, spin-polarised): 31 s on 32 vCPUs (Intel Xeon).", "r²SCAN+U+rVV10 single point with independent-particle optics (40 atoms, 54 k-points, 368 bands, k·p interpolation between the k-points, spin-polarised): 8.2 min on 16 vCPUs (Intel Xeon).", "r²SCAN+U+rVV10 single point with independent-particle optics (40 atoms, 54 k-points, 1 k-point for the optics, 110 empty bands, spin-polarised): 2.8 min on 16 vCPUs (Intel Xeon).", "Together these used 4.2 vCPU-hours."]}}